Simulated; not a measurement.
{"formula": "Mg7Si4O14(OH)2", "space_group": "C2", "property": "relaxed structure and ground state", "method": {"name": "r²SCAN+rVV10", "program": "dft", "in_general": "The crystal is relaxed with density functional theory in a plane-wave PAW code, using r²SCAN+rVV10, with spin. That is r²SCAN, a meta-GGA functional, with the nonlocal rVV10 term for dispersion forces. DFT starts from a learned potential's guess (PET-MAD or PET-OMat) where that lies near the starting structure, and from the starting structure too where the guess goes far. A few collinear magnetic orders are tried wherever a moment survives, and the relaxation keeps the starting symmetry unless such an order lowers it. All this is at 0 K, for perfectly ordered crystals, without zero-point energy, spin–orbit coupling or a Hubbard U.", "caveats": ["Real hydrous wadsleyite has its Mg vacancies mostly on one site, at random, with H on the O beside them. This is an ordered model of it."]}, "values": {"volume_Å3_per_atom": 9.23, "density_g_per_cm3": 3.35, "formation_energy_eV_per_atom": -2.892, "cohesive_energy_eV_per_atom": 5.73, "band_gap_eV": 5.36, "least_direct_gap_eV": 5.36, "magnetic_order": "none"}, "structure": {"cell": {"a": 10.162, "b": 11.569, "c": 5.656, "beta": 126.41}, "sites": [["Mg", "2a", 0, 0, 0], ["Mg", "2a", 0, 0.2681, 0], ["Mg", "2b", 0, -0.0079, 0.5], ["Mg", "4c", 0.2214, 0.6338, 0.9802], ["Mg", "4c", 0.2286, 0.3779, -0.0494], ["H", "4c", 0.0675, 0.1693, 0.4125], ["Si", "4c", 0.1368, 0.5047, 0.3818], ["Si", "4c", 0.1337, 0.7607, 0.3883], ["O", "4c", 0.0105, 0.3993, 0.2518], ["O", "4c", 0.0036, 0.8688, 0.2523], ["O", "4c", 0.0179, 0.1287, 0.7674], ["O", "4c", 0.0337, 0.6323, 0.2862], ["O", "4c", 0.2489, 0.5065, 0.2591], ["O", "4c", 0.2512, 0.5087, 0.7436], ["O", "4c", 0.2418, 0.7538, 0.2647], ["O", "4c", 0.2472, 0.7593, 0.7493]], "relaxed_in": "r²SCAN+rVV10", "starting_structure": "a guess, made by putting two H in place of one Mg in eight in wadsleyite from the Crystallography Open Database", "before_relaxation": {"space_group": "C2", "cell": {"a": 10.033, "b": 11.438, "c": 5.7, "beta": 124.62}, "sites": [["Mg", "2a", 0, 0, 0], ["Mg", "2a", 0, 0.245, 0], ["Mg", "2b", 0, 0, 0.5], ["Mg", "4c", 0.2203, 0.6225, 0.9703], ["Mg", "4c", 0.25, 0.3725, 0], ["H", "4c", 0.0591, 0.1629, 0.3849], ["Si", "4c", 0.1331, 0.4923, 0.3831], ["Si", "4c", 0.1331, 0.7527, 0.3831], ["O", "4c", 0.0054, 0.3827, 0.2554], ["O", "4c", 0.0054, 0.8623, 0.2554], ["O", "4c", 0.0331, 0.1225, 0.7831], ["O", "4c", 0.0331, 0.6225, 0.2831], ["O", "4c", 0.2425, 0.4951, 0.2538], ["O", "4c", 0.2425, 0.4951, 0.7312], ["O", "4c", 0.2425, 0.7499, 0.2538], ["O", "4c", 0.2425, 0.7499, 0.7312]]}}, "notes_on_the_results": {"notes": ["Relaxed Mg₇Si₄O₁₄(OH)₂: space group C2, 29 atoms in the primitive cell, 9.23 Å³ per atom, 3.35 g/cm³", "Neighbours: Mg1 and Mg3 have 6 O at 2.02 to 2.12 Å [MgO₆ octahedron, angles 83 to 97°]. Mg2, Mg4 and Mg5 have 6 O at 1.99 to 2.25 Å [MgO₆ octahedron, uneven bonds, angles 79 to 108°]. H has 1 O at 0.98 Å, and faces 1 O at 1.96 Å (O–H···O 169°). Si1 and Si2 have 4 O at 1.60 to 1.70 Å [SiO₄ tetrahedron, angles 103 to 114°]. O1 and O7 have 1 Si at 1.60 to 1.62 Å and 2 Mg at 1.99 to 2.04 Å. O2, O5, O6 and O8 have 1 Si at 1.64 to 1.65 Å and 3 Mg at 2.01 to 2.25 Å. O3 has 1 H at 0.98 Å and 4 Mg at 2.07 to 2.16 Å. O4 has 2 Si at 1.70 Å (121° apart) and 1 Mg at 2.09 Å. The shortest Mg–Mg distance is 2.80 Å, Si–Si 2.96 Å and Mg–Si 3.13 Å.", "DFT ends in this structure both from the starting structure and from a learned potential's guess.", "Formation energy: −2.892 eV per atom, from hcp Mg (space group P6_3/mmc), H₂ molecules, Si (space group Fd-3m) and O₂ molecules.", "Magnetism: no moments survive from a start with parallel spins.", "Band gap (r²SCAN+rVV10): 5.36 eV, direct, at Γ."]}, "run_times": {"this_calculation": ["The learned potential PET-MAD, first guess at the structure, which DFT may not use (29 atoms): 25 s on 4 vCPUs (AMD EPYC).", "r²SCAN+rVV10 single point, 3 runs (29 atoms): from 14 s (36 k-points, spin-polarised) to 33 s (168 k-points) on 16 vCPUs, summing to 61 s.", "r²SCAN+rVV10 relaxation, 2 runs (29 atoms): 9 s (36 k-points, 5 steps) and 14 s (24 k-points, 6 steps) on 16 vCPUs (AMD EPYC).", "r²SCAN+rVV10 single point with band energies, 2 runs (29 atoms, 36 k-points): 12 s (bands at 24 k-points) and 23 s (bands at 65 k-points) on 16 vCPUs.", "Together these used 33 vCPU-minutes."]}}